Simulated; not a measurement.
{"formula": "Rb2KIrO6", "space_group": "Fm-3m", "property": "effective masses", "method": {"name": "r²SCAN without spin–orbit coupling or phonons, as the bare bands' conductivity masses, averaged over each edge's carriers at 300 K", "program": "The DFT code and BoltzTraP2 26.3.1"}, "notes": ["The distance to the next band is the least at one k-point, among the states within 0.1 eV of the edge.", "Spin–orbit coupling on its heavy atoms can change the masses markedly."], "caution": "Some of these results are doubtful; see the notes after them.", "structure": {"cell": {"a": 8.841}, "sites": [["Rb", "8c", 0.25, 0.25, 0.25], ["K", "4a", 0, 0, 0], ["Ir", "4b", 0.5, 0.5, 0.5], ["O", "24e", 0.2924, 0, 0]], "relaxed_in": "r²SCAN", "starting_structure": "a calculated one from the Alexandria database"}, "values": {"electron_mass_mₑ": 1.4, "electron_density_of_states_mass_mₑ": 3.0, "effective_density_of_conduction_states_at_300_K_per_cm3": 1.3e+20, "conduction_bottom_at": "X", "distance_to_the_next_conduction_band_eV": 0.44, "hole_mass_mₑ": 6.3, "hole_density_of_states_mass_mₑ": 18, "effective_density_of_valence_states_at_300_K_per_cm3": 1.8e+21, "valence_top_at": "Γ", "distance_to_the_next_valence_band_eV": 0.0}, "ground_state": {"method": "r²SCAN", "program": "dft", "energy_above_hull_meV_per_atom": 72, "magnetic_order": "none"}, "notes_on_the_results": {"notes": ["Three bands meet at the valence top, to within 5 meV.", "The gap of these bands, 0.64 eV, is well under HSE06's with spin–orbit coupling, 1.39, so their edges may be other states than the real ones, or have other shapes.", "The remaining notes are on the crystal's structure and ground state.", "In our tests on compounds of Rh, Ir, Pd, Pt or Au with oxygen or a halogen, so narrow a gap in r²SCAN was typically 45 to 65% narrower than HSE06's, which may itself be too wide."], "on_the_method": {"known_error": "We have no test on bands as narrow as its holes', whose masses depend strongly on the functional, and whose real carriers often hop as small polarons."}}, "run_times": {"this_property": ["r²SCAN single point with band energies, 3 runs (10 atoms, 5×5×5 k-mesh): from 10 s (bands at 20 k-points) to 25 s (bands at 115 k-points) on 4 vCPUs (Intel Xeon), summing to 48 s.", "r²SCAN single point with band energies, 2 runs (10 atoms, 5×5×5 k-mesh, bands at 320 k-points): 14 to 16 s each on 16 vCPUs (Intel Xeon).", "BoltzTraP2, band interpolation and Boltzmann transport (10 atoms, 6 bands, 164 irreducible k-points): 4 s on 4 vCPUs (AMD EPYC).", "Together these used 11 vCPU-minutes."]}}